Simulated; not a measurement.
{"formula": "Ca2CoSi2O7", "space_group": "P-42_1m", "property": "electronic permittivity and Born charges", "method": {"name": "HSE06 perturbation theory, with the ions held, on the structure from r²SCAN+U (U = 2.3 eV on Co), in its magnetic order", "program": "dft", "known_error": "In our tests of HSE06 on 15 magnetic insulators, beside four in which it gave no value or didn't finish, the electronic permittivity was typically 6% from the measured one, and no crystal's mean error was much over 10%, except in two compounds of Eu, whose values were 20 and 51% too high."}, "notes": ["The indices and the reflectance, at normal incidence, hold well below the gap and above the vibrations, and the polarisability is by Clausius and Mossotti's relation. A single permittivity is a mean over directions, and the single index and the reflectance follow from the mean electronic permittivity. The principal indices are listed lowest first, and the birefringence is their spread.", "Tensors have x along a and y in the plane of a and b, and a Born tensor is that of the atom at its site's listed position, with a row for each direction of the field. An element's sites are numbered in the structure's order.", "The structure's stability wasn't tested in HSE06.", "The remaining notes are on the crystal's structure and ground state.", "In our tests on oxides, the gap in r²SCAN with a U missed measured ones by 0.5 eV on average, and was about as often too wide as too narrow.", "r²SCAN+U can choose the wrong magnetic order, or give one to a crystal that really has none."], "structure": {"cell": {"a": 7.832, "c": 5.004}, "sites": [["Ca", "4e", 0.1692, 0.6692, 0.4992], ["Co", "2a", 0, 0, 0], ["Si", "4e", 0.3592, 0.8592, 0.0699], ["O", "2c", 0, 0.5, 0.8149], ["O", "4e", 0.3571, 0.8571, 0.7507], ["O", "8f", 0.0817, 0.1863, 0.7755]], "relaxed_in": "r²SCAN+U (U = 2.3 eV on Co)", "starting_structure": "a calculated one from the Materials Project"}, "values": {"electronic_permittivity": 2.83, "refractive_index": 1.68, "principal_refractive_indices": [1.667, 1.689, 1.689], "birefringence": 0.022, "reflectance_below_the_gap": 0.065, "electronic_polarisability_Å3_per_formula_unit": 13.9, "electronic_permittivity_tensor": [[2.85, 0, 0], [0, 2.85, 0], [0, 0, 2.78]], "born_charges_e": [{"site": "Ca", "mean": 2.44, "tensor": [[2.39, 0.16, -0.12], [0.16, 2.39, -0.12], [-0.11, -0.11, 2.54]]}, {"site": "Co", "mean": 2.03, "tensor": [[2.24, 0, 0], [0, 2.24, 0], [0, 0, 1.61]]}, {"site": "Si", "mean": 2.92, "tensor": [[2.97, -0.04, 0], [-0.04, 2.97, 0], [0.03, 0.03, 2.83]]}, {"site": "O1", "mean": -1.94, "tensor": [[-2.16, 0.75, 0], [0.75, -2.16, 0], [0, 0, -1.52]]}, {"site": "O2", "mean": -1.76, "tensor": [[-1.55, -0.06, -0.05], [-0.06, -1.55, -0.05], [-0.02, -0.02, -2.18]]}, {"site": "O3", "mean": -1.82, "tensor": [[-1.67, -0.27, 0.09], [-0.33, -2.17, -0.03], [0.09, 0.05, -1.62]]}]}, "measured": ["Measured: refractive index 1.6764 (at 589 nm, greatest principal value)."], "ground_state": {"method": "r²SCAN+U", "program": "dft", "energy_above_hull_meV_per_atom": 15, "magnetic_order": "antiferromagnetic"}, "run_times": {"this_property": ["HSE06 single point (24 atoms, 8 k-points, spin-polarised): 88 s on 16 vCPUs (AMD EPYC).", "HSE06 DFPT permittivity and Born charges with their ground state (24 atoms, 8 k-points, spin-polarised): 8.5 min on 16 vCPUs (AMD EPYC).", "Together these used 2.7 vCPU-hours."]}}